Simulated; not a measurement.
{"kind": "the pinning of a ferroelectric domain wall by a point defect", "material": "HfO₂", "phase": "the polar orthorhombic phase (Pca2₁), with its long axis a, its polar and spacer layers of oxygen stacked along b, and its polar axis c. Its non-polar parent is taken as the cubic fluorite", "condition": "on its own relaxed lattice", "wall": "180° wall on (010), with the tetragonal pattern kept and the polar layers in register", "domains": "B is A under the operation (−a,b,−c) about a cation's site of the cubic fluorite. The tetragonal pattern is the oxygen columns' alternating shift along a.", "route": "As the wall moves, each oxygen stays within its own tetrahedron of cations.", "defect": "Nb in place of Hf, with a charge of +1", "site": "at (0, 0, 0) of the non-polar parent's cell", "method": "Plane-wave PAW DFT at 0 K, with no applied field and no zero-point energy, in our DFT code, whose builds are named with the runs below. The main method is r²SCAN+rVV10, on whose forces the structures were relaxed. The periodic cell has 216 sites and two walls, and is 45 Å long. Its vectors are held at the clean cell's, midway through a step. The defect repeats every 7.3 Å along the wall, one to 53 Å², and every energy is for that area. A uniform background balances its charge, with no correction. Its images make a charged sheet, whose field can attract a wall that is more polarisable than a domain. One wall was put at 4 places, 5.0 Å apart. At each, the defect began on its own site, wherever the switching had carried that, and its diffusion wasn't searched. Deep in a domain the defect lies 13.8 Å or more from either wall. Each time DFT relaxed it, the learned potential PET-MAD then relaxed 11 shaken copies, and DFT tried the lowest other forms that it found, and those from the wall's other places, if any. PET-MAD also relaxed up to 8 starts each time with one nearby oxygen moved by about 1 Å. DFT tried up to three low forms from those, and any like forms from the other places, short of a hop, which lowered none of the structures. A wall's stated distance leaves out any slide or lean of under a fifth of a step. At its lowest place, the host's moves and any empty site count from a clean cell whose wall lies only about there, which can shift them by 0.1 Å or more. A climbing elastic band joins each place to the next. It began on the clean wall's path, and on another too where PET-MAD found a lower one from other orders of the moving rows. The values in r²SCAN, PBEsol, LDA and HSE06 are single points on the main method's structures, stretched to each one's own lattice, which tend to agree better than separate relaxations would. At this wall the LDA can favour the form halfway through a step, where it usually has no point. So its barriers, which count from a band's ends, can lie far under its highest climbs, as they did by 21 to 69% in three alloys that are rich in Zr. Our DFT code's energies are on a shifted 2×2×1 k-mesh, at a cutoff of 540 eV (510 in HSE06). Its search for lower electronic states was on for each of those points, which were closed shells, without spin.", "numerical_checks": "For 55 cases in AlN, GaN and ZnO, a cell of 1.5 or 2 times the area, with longer columns, changed 54 bindings by 0.012 eV on average (7% of their mean size, and 0.15 eV at most, though some under 0.04 eV rose by half or more), and one by 0.22 eV, or 46% (GaN's N vacancy with a charge of +3, which took another form in the wider cell). But the barrier through the defect, less the clean wall's, fell in 46 of the 47 that have one, on average by about 100% of its mean size, and in nine enough to change its sign. For three defects in PbTiO₃, at 2.25 times the area, those two changes were 27% and 87%. For six at HfO₂'s Pbca wall, at twice the area, they were 7% and 104%, and for a charged vacancy the second changed sign. At another of HfO₂'s (010) walls three bindings fell by 8 to 38%, most for a charged vacancy that had held the wall partway through a step. So barriers, and such bindings, hold only for the cell that is named. Other walls of fluorites, and the niobates, hadn't been compared so. In 16 cases VASP's bindings on the same structures differed by 4% on average. Three times as many shaken copies changed none of 15 defects in AlN, HfO₂ and PbTiO₃ by over 1 meV, but shakes can miss a lower form altogether. Only fluorites can have had such starts, and the method says if they did. ", "series": ["The 180° wall on (010), with the tetragonal pattern kept and the polar layers in register, moving so that each oxygen stays within its own tetrahedron of cations, in HfO₂, on its own relaxed lattice, with a defect at (0, 0, 0) of the non-polar parent's cell, in a supercell of 216 sites, changing the defect", "The 180° wall on (010), with the tetragonal pattern kept and the polar layers in register, moving so that each oxygen stays within its own tetrahedron of cations, with Nb in place of a cation, with a charge of +1, at (0, 0, 0) of the non-polar parent's cell, in a supercell of 216 sites, changing the crystal"], "lab_check": "No measured wall energy, barrier or binding energy was found for HfO₂ or ZrO₂, so these values are unchecked. Of the first twelve 180° walls calculated in Hf₀.₅Zr₀.₅O₂, the main method's lowest is the one that is locally Pbca, which is the one that has been imaged (PMC8814215). That is a weak test, since earlier calculations agree. A preprint's line scans find more La at two of HfO₂'s walls than in the domains (arXiv:2603.15041), and our mark, set beforehand, was that La paired with a vacancy binds by over 0.05 eV at more than half of the walls. It does so at four of the six that were calculated, one of them by only 0.07 eV, and the other two give no binding, since the vacancy hops. That too is weak, as it tests only a sign, and our rule for telling a hop was settled after those runs.", "frame": "The wall lies in the xy plane, with the domain A above it and B below, and a step moves it upwards, so that B grows. From the non-polar parent, A's cations are shifted against its anions towards +x, and B's towards −x, and at a 90° wall both towards +z as well. A row is a line of atoms along x.", "meanings": "The binding energy is how far the lowest of the wall's places lies below the defect deep in the domain that it prefers. It's about zero or negative for a defect that repels the wall. The highest climb is the largest rise from any place to a later one as the wall passes, where steps beyond those calculated are taken to have the clean barrier.", "binding_energy_eV": {"r²SCAN+rVV10": 0.236, "r²SCAN": 0.242, "PBEsol": 0.213, "LDA": 0.193, "HSE06": 0.253}, "energy_deep_in_B_less_that_deep_in_A_eV": {"r²SCAN+rVV10": -0.001, "r²SCAN": 0.0, "PBEsol": -0.001, "LDA": -0.002, "HSE06": 0.001}, "clean_wall's_barrier_eV": {"r²SCAN+rVV10": 0.264, "r²SCAN": 0.282, "PBEsol": 0.234, "LDA": 0.191, "HSE06": 0.254}, "barrier_of_the_step_through_the_defect_upwards_and_downwards_eV": {"r²SCAN+rVV10": [0.341, 0.384], "r²SCAN": [0.341, 0.393], "PBEsol": [0.327, 0.357], "LDA": [0.325, 0.339], "HSE06": [0.329, 0.384]}, "highest_climb_to_pass_the_defect_upwards_and_downwards_eV": {"r²SCAN+rVV10": [0.499, 0.5], "r²SCAN": [0.525, 0.525], "PBEsol": [0.447, 0.448], "LDA": [0.384, 0.386], "HSE06": [0.508, 0.507]}, "agreement": "The methods agree on the sign of the defect's binding energy to the wall, and span 24% of the largest value. The methods agree on the sign of the barrier of the step through the defect, as the mean of its two directions, less the clean wall's, and span 40% of the largest value. The methods agree on the sign of the highest climb to pass the defect, in the harder direction, less the clean wall's barrier, and span 23% of the largest value.", "as_the_wall_passes": {"states": ["defect deep in A", "wall 8.8 Å below the defect", "top of band 1", "wall 3.8 Å below the defect", "top of band 2", "wall 1.3 Å above the defect", "top of band 3", "wall 6.2 Å above the defect", "defect deep in B"], "energies_eV": {"r²SCAN+rVV10": [0.0, -0.025, 0.176, -0.194, 0.147, -0.237, 0.117, -0.049, -0.001], "r²SCAN": [0.0, -0.026, 0.178, -0.191, 0.15, -0.242, 0.117, -0.051, 0.0], "PBEsol": [0.0, -0.024, 0.159, -0.184, 0.143, -0.213, 0.113, -0.044, -0.001], "LDA": [0.0, -0.022, 0.146, -0.182, 0.144, -0.195, 0.109, -0.041, -0.002], "HSE06": [0.0, -0.027, 0.151, -0.198, 0.132, -0.253, 0.091, -0.052, 0.001]}}, "in_r²SCAN+rVV10": {"clean_wall_energy_mJ_per_m2": 420, "single_domain": {"lattice_Å": {"a": 5.231, "b": 5.018, "c": 5.043}, "change_of_polarisation_as_the_wall_passes_by_Berry_phases_µC_per_cm2": 108.0}, "deep_in_A": {"Nb in place of Hf": {"distances_to_the_nearest_counter_ions_Å": [1.9, 2.03, 2.03, 2.07, 2.07, 2.18, 2.21, 3.28], "Bader_charge": 2.89}, "furthest_move_of_a_host_atom": "O, by 0.13 Å"}, "deep_in_B": {"Nb in place of Hf": {"distances_to_the_nearest_counter_ions_Å": [1.9, 2.03, 2.03, 2.07, 2.07, 2.18, 2.21, 3.28], "Bader_charge": 2.89}, "furthest_move_of_a_host_atom": "O, by 0.13 Å"}, "at_the_lowest_of_the_wall's_places": {"Nb in place of Hf": {"distances_to_the_nearest_counter_ions_Å": [1.9, 1.95, 1.98, 1.99, 2.16, 2.21, 2.46, 3.07], "Bader_charge": 2.89}, "furthest_move_of_a_host_atom": "O, by 0.21 Å"}}, "from_the_last_filled_level_to_the_first_empty_one_on_the_k-mesh_deep_in_A_deep_in_B_and_at_the_lowest_place_eV": {"about": "The charged sheet bends the bands across this cell, which can narrow these by 1 eV or more, and in a squat cell its images can widen them. So they're neither the crystal's gap nor a lone defect's level.", "r²SCAN+rVV10": [2.91, 2.91, 3.19], "HSE06": [3.92, 3.91, 4.21], "with_the_walls_and_no_defect": {"r²SCAN+rVV10": 4.94, "HSE06": 6.09}}, "structure_in_r²SCAN+rVV10": {"about": "The atoms within 3.9 Å of the defect at the lowest of the wall's places, in Å from it.", "atoms": ["Nb 0.000 0.000 0.000", "O -0.838 0.841 -1.479", "O 1.144 1.167 1.071", "O -1.324 -0.872 1.180", "O 1.615 -0.590 -1.009", "O -0.766 -1.769 -0.977", "O 1.141 -1.439 1.221", "O -1.350 1.626 1.252", "O 1.668 1.994 -1.629", "Hf 2.347 0.074 2.466", "Hf -0.183 -2.386 2.485", "Hf 2.499 -2.418 0.040", "Hf -2.522 -2.405 -0.014", "O -3.336 -0.623 -1.019", "O 0.628 -0.577 3.451", "Hf 2.445 0.282 -2.676", "Hf -2.689 0.069 2.464", "O -0.847 3.459 -1.024", "Hf -0.056 2.625 -2.661", "Hf -2.613 0.263 -2.673", "Hf -0.063 -2.645 -2.661", "Hf 2.521 2.826 -0.014", "Hf -2.545 2.813 0.040", "Hf -0.218 2.888 2.496"]}, "run_times": ["r²SCAN+rVV10 relaxation of the unit cell in our DFT code, with starts or steps proposed by the learned potential PET-MAD, and its Berry phases (12 atoms): 73 s on 8 vCPUs (AMD EPYC).", "r²SCAN+rVV10 relaxations and elastic bands of a clean wall in our DFT code, with starts or steps proposed by the learned potential PET-MAD (108 atoms): 2,751 s on 8 vCPUs (AMD EPYC).", "r²SCAN+rVV10 single points in our DFT code, with a search for lower electronic states (108 atoms): 905 s on 8 vCPUs (AMD EPYC).", "r²SCAN+rVV10 relaxations and elastic bands of the clean wall in the defect's cell, in our DFT code, with starts or steps proposed by the learned potential PET-MAD (216 atoms): 2,625 s on 32 vCPUs (AMD EPYC).", "r²SCAN+rVV10 relaxations of the defect with the wall at one place, in our DFT code, with starts or steps proposed by the learned potential PET-MAD, 6 runs (216 atoms): 571 to 1,069 s each on 16 vCPUs (AMD EPYC, Intel Xeon).", "r²SCAN+rVV10 relaxations in our DFT code, where the defect's forms at the wall's places differed, from each other's: 6 s on 16 vCPUs (AMD EPYC).", "a search by the learned potential PET-MAD for forms of the defect with one anion moved far, and r²SCAN+rVV10 relaxations in our DFT code of any low ones, 6 runs: 93 to 152 s each on 16 vCPUs (AMD EPYC, Intel Xeon).", "r²SCAN+rVV10 elastic bands of one step of the wall, in our DFT code, with starts or steps proposed by the learned potential PET-MAD, 3 runs (216 atoms): 1,672 to 3,266 s each on 16 vCPUs (AMD EPYC).", "r²SCAN+rVV10 single points in our DFT code, with a search for lower electronic states, 2 runs (216 atoms): 1,195 to 2,872 s each on 16 vCPUs (AMD EPYC).", "r²SCAN relaxation of the unit cell in our DFT code, with starts or steps proposed by the learned potential PET-MAD, and its Berry phases (12 atoms): 61 s on 8 vCPUs (AMD EPYC).", "r²SCAN single points in our DFT code, with a search for lower electronic states, 2 runs (216 atoms): 1,281 to 2,920 s each on 16 vCPUs (AMD EPYC).", "PBEsol relaxation of the unit cell in our DFT code, with starts or steps proposed by the learned potential PET-MAD, and its Berry phases (12 atoms): 63 s on 8 vCPUs (AMD EPYC).", "PBEsol single points in our DFT code, with a search for lower electronic states, 2 runs (216 atoms): 302 to 811 s each on 16 vCPUs (AMD EPYC).", "LDA relaxation of the unit cell in our DFT code, with starts or steps proposed by the learned potential PET-MAD, and its Berry phases (12 atoms): 55 s on 8 vCPUs (AMD EPYC).", "LDA single points in our DFT code, with a search for lower electronic states, 2 runs (216 atoms): 310 to 2,416 s each on 16 vCPUs (AMD EPYC, Intel Xeon).", "HSE06 relaxation of the unit cell in our DFT code, with starts or steps proposed by the learned potential PET-MAD (12 atoms): 63 s on 8 vCPUs (AMD EPYC).", "HSE06 single points in our DFT code, with a search for lower electronic states (216 atoms): 168 s on one H200.", "HSE06 single points in our DFT code, with a search for lower electronic states (216 atoms): 11,435 s on 32 vCPUs (Intel Xeon)."]}